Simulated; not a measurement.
{"formula": "GdRh2", "space_group": "Fd-3m", "property": "relaxed structure and ground state", "method": {"name": "PBEsol", "program": "VASP 6.6.1", "in_general": "The crystal is relaxed with density functional theory in VASP, a plane-wave PAW code, using PBEsol, a GGA functional, with spin. DFT starts from a learned potential's guess (PET-MAD or PET-OMat) where that lies near the starting structure, and from the starting structure too where the guess goes far. A few collinear magnetic orders are tried wherever a moment survives, and the relaxation keeps the starting symmetry unless such an order lowers it. All this is at 0 K, for perfectly ordered crystals, without zero-point energy, spin–orbit coupling, a Hubbard U or long-range dispersion forces. VASP gives the energies, forces and stresses, and our own optimiser moves the atoms and the cell, with the stress corrected for the finite cutoff."}, "caution": "Some of these results are doubtful; see the notes after them.", "values": {"volume_Å3_per_atom": 17.3, "density_g_per_cm3": 11.62, "formation_energy_eV_per_atom": -0.709, "band_gap_eV": 0.0, "magnetic_order": "ferromagnetic", "net_spin_moment_μB_per_formula_unit": 6.98, "largest_atomic_spin_moment_μB": 6.97}, "structure": {"origin_choice": 2, "cell": {"a": 7.46}, "sites": [["Gd", "8a", 0.125, 0.125, 0.125], ["Rh", "16d", 0.5, 0.5, 0.5]], "relaxed_in": "PBEsol", "starting_structure": "a calculated one from the Materials Project", "before_relaxation": {"space_group": "Fd-3m", "origin_choice": 2, "cell": {"a": 7.531}, "sites": [["Gd", "8a", 0.125, 0.125, 0.125], ["Rh", "16d", 0.5, 0.5, 0.5]]}}, "notes_on_the_results": {"notes": ["Relaxed GdRh₂: space group Fd-3m, 6 atoms in the primitive cell, 17.30 Å³ per atom, 11.62 g/cm³", "Neighbours: Gd has 12 Rh at 3.09 Å and 4 Gd at 3.23 Å. Rh has 6 Rh at 2.64 Å and 6 Gd at 3.09 Å [icosahedron].", "Formation energy: −0.709 eV per atom, from hcp Gd (space group P6_3/mmc, antiferromagnetic in PBEsol, unlike the real metal) and fcc Rh (space group Fm-3m).", "Magnetism: undecided, since the lowest states are too close to rank with confidence. One has opposed spins and no net moment, and the results here are for another, which is ferromagnetic, with a net moment of 6.98 μB per formula unit (μ₀M = 1.568 T). The moments within atomic spheres, whose radii are about 0.4 of each atom's shortest bond and so grow with it, are Gd 6.97, Rh −0.05 μB.", "This is the lowest state found from five collinear starts. On the structure relaxed from parallel spins, rougher runs with fewer k-points give the states these energies in meV per Gd, by the share of Gd–Gd pairs that are opposed: parallel, 0; 3/4 at 3.23 Å, +4.2; half at 3.23 Å, +5.1; 1/4 at 3.23 Å, +5.4; all at 3.23 Å, +7.8. With the full k-points, and relaxed only where that promised a gain, the best other state lies 3.7 meV per Gd higher.", "Band gap (PBEsol): none, so it is a metal. The density of states at the Fermi level, averaged over about 0.1 eV, is 0.49 per eV per atom. Its spin polarisation is 3%, in favour of the minority spin."]}, "run_times": {"this_calculation": ["VASP, PBEsol single point, 9 runs (spin-polarised): from 48 s (6 atoms, 4×4×4 k-mesh, light settings) to 26 min (12 atoms, 256 k-points) on 16 vCPUs (AMD EPYC), summing to 56 min.", "The learned potential PET-OMat, finite-difference Hessian to precondition DFT's relaxation (6 atoms): 11 s on 4 vCPUs (AMD EPYC).", "VASP, PBEsol relaxation (6 atoms, 6×6×6 k-mesh, spin-polarised, 3 steps): 3.4 min on 16 vCPUs (AMD EPYC).", "VASP, PBEsol single point with band energies (6 atoms, 8×8×8 k-mesh, bands at 45 k-points, spin-polarised): 4.0 min on 16 vCPUs (AMD EPYC).", "Together these used 17 vCPU-hours."]}}